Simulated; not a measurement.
{"formula": "SnGe3Te4", "space_group": "R3m", "property": "effective masses", "method": {"name": "HSE06 with spin–orbit coupling and without phonons, as the bare bands' conductivity masses, averaged over each edge's carriers at 300 K", "program": "dft"}, "notes": ["Coordinates of k are in the reciprocal axes of the conventional cell.", "The remaining notes are on the crystal's structure and ground state.", "The ground state's two gaps alone don't show whether spin–orbit coupling has inverted the bands."], "caution": "Some of these results are doubtful; see the notes after them.", "values": {"electron_mass_mₑ": 0.2, "electron_mass_in_the_lightest_direction_mₑ": 0.13, "electron_mass_in_the_heaviest_direction_mₑ": 0.28, "electron_density_of_states_mass_mₑ": 0.19, "effective_density_of_conduction_states_at_300_K_per_cm3": 2.1e+18, "hole_mass_mₑ": 0.11, "hole_mass_in_the_lightest_direction_mₑ": 0.087, "hole_mass_in_the_heaviest_direction_mₑ": 0.13, "hole_density_of_states_mass_mₑ": 0.095, "effective_density_of_valence_states_at_300_K_per_cm3": 7.4e+17}, "structure": {"cell": {"a": 8.494, "c": 11.069}, "sites": [["Sn", "3a", 0, 0, 0], ["Ge", "9b", 0.1666, 0.8334, 0.315], ["Te", "3a", 0, 0, 0.5189], ["Te", "9b", 0.1694, 0.8306, 0.8517]], "relaxed_in": "r²SCAN+rVV10", "starting_structure": "an ordered model of a disordered alloy, made by putting other elements into a structure from the Materials Project or the Crystallography Open Database and relaxing it with the learned potential PET-OMat"}, "ground_state": {"method": "r²SCAN+rVV10", "program": "dft", "energy_above_hull_meV_per_atom": 38, "magnetic_order": "none"}, "notes_on_the_results": {"notes": ["Electrons at 300 K, from the DFT code's levels in HSE06, with spin–orbit coupling. The sums are on a k-mesh of 21,384 points, which is filled where there are carriers. HSE06's levels were found at 31 distinct points, and give a gap of 0.19 eV. The electrons lie in one valley at the zone-boundary point k = (0, 0, 1.5).", "Over all their valleys, the conductivity mass is 0.28 mₑ in the ab plane and 0.13 along c, with a harmonic mean of 0.20. The density-of-states mass is 0.19 mₑ, and so the complexity factor is 0.9, which is that mass over the conductivity mass's harmonic mean in all three directions, both unrounded, to the power 3/2. Among the calculated states within 0.1 eV of the edge, the next band lies at least 0.04 eV higher at the same wavevector.", "By our limits, HSE06 was made self-consistent on a thinned k-mesh here. In our tests such a mesh left light masses up to 7% off where the direct gap was under 0.8 eV.", "The least direct gap is only 0.20 eV. Light masses often go nearly as that gap, and then share HSE06's error in it. Their mean at 300 K can be well above the mass at the edge itself.", "Holes at 300 K, from the DFT code's levels in HSE06, with spin–orbit coupling. The sums are on a k-mesh of 110,592 points, which is filled where there are carriers. HSE06's levels were found at 37 distinct points, and give a gap of 0.19 eV. The holes lie in one valley at the zone-boundary point k = (0, 0, 1.5). Another maximum is 0.29 eV further from the gap, in six valleys near k = (0, 0.31, 0.8).", "Over all their valleys, the conductivity mass is 0.13 mₑ in the ab plane and 0.087 along c, with a harmonic mean of 0.11. The density-of-states mass is 0.095 mₑ, and so the complexity factor is 0.8, which is that mass over the conductivity mass's harmonic mean in all three directions, both unrounded, to the power 3/2. Among the calculated states within 0.1 eV of the edge, the next band lies at least 0.57 eV lower at the same wavevector.", "The least direct gap is only 0.19 eV. Light masses often go nearly as that gap, and then share HSE06's error in it. Their mean at 300 K can be well above the mass at the edge itself.", "The remaining notes are on the crystal's structure and ground state.", "In r²SCAN+rVV10, a gap as narrow as this crystal's is often half the real one, or less."], "on_the_method": {"known_error": "We have no test on so narrow a gap, and in our tests on 15 crystals without moments and with gaps over 1 eV, HSE06's electron masses were typically 10% from the measured ones, while holes' are less sure."}}, "run_times": {"this_property": ["HSE06 single point with band energies, 3 runs (8 atoms, 80 k-points, bands at 3 k-points): 27 to 38 s each on 16 vCPUs (AMD EPYC), summing to 97 s.", "r²SCAN single point with band energies, 2 runs (8 atoms, 32 k-points, bands at 46 k-points): 23 to 27 s each on 4 vCPUs.", "r²SCAN+SOC single point with band energies, 16 runs (8 atoms, 32 k-points): from 19 s (bands at 15 k-points) to 58 s (bands at 22 k-points) on 16 vCPUs, summing to 9.6 min.", "r²SCAN+SOC single point with band energies, 14 runs (8 atoms, 32 k-points): from 23 s (bands at 1 k-point) to 1.8 min (bands at 12 k-points) on 4 vCPUs, summing to 12 min.", "HSE06+SOC single point with band energies, 11 runs (8 atoms, 32 k-points): from 2.8 min (bands at 2 k-points) to 6.8 min (bands at 10 k-points) on 16 vCPUs, summing to 57 min.", "Together these used 19 vCPU-hours."]}}